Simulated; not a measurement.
{"formula": "BaCa5", "space_group": "Cm", "property": "Bader charges", "method": {"name": "r²SCAN, with Bader's analysis of the density", "program": "our DFT code", "known_error": "In our tests on over 100 crystals, our DFT code's and VASP's mean charges of an element differed by 0.01 e in the median, and by about 0.3 e at most, in perchlorates, where our DFT code's match a calculation with all the electrons."}, "notes": ["A Bader charge is not an oxidation state: in a salt it's usually smaller, and in an alloy it also counts how the atoms share the space.", "Our own script averages the atoms' charges, and gives any maximum of the density on a bond between two like atoms of a non-metal or metalloid to those atoms."], "caution": "Some of these results are doubtful; see the notes after them.", "values": {"mean_charges_e": null}, "structure": {"cell": {"a": 14.99, "b": 4.029, "c": 9.607, "beta": 104.98}, "sites": [["Ba", "2a", 0, 0, 0], ["Ca", "2a", 0.0515, 0, 0.6033], ["Ca", "2a", 0.3253, 0, 0.6555], ["Ca", "2a", 0.3789, 0, 0.2833], ["Ca", "2a", 0.6665, 0, 0.3387], ["Ca", "2a", 0.7249, 0, 0.941]], "relaxed_in": "r²SCAN", "starting_structure": "a calculated one from the Alexandria database"}, "ground_state": {"method": "r²SCAN", "program": "our DFT code", "energy_above_hull_meV_per_atom": 7, "magnetic_order": "ferromagnetic"}, "notes_on_the_results": {"notes": ["A run for this analysis departs from the ground state's: a moment differs by 0.17 μB. So one of the two isn't converged, or they are in different states. For that reason its figures, which follow, don't count as the crystal's values.", "Bader charges, in e, as each element's mean: Ba +0.38.", "The density has maxima away from the nuclei, whose 1.97 electrons per formula unit belong to no atom.", "Some are so faint that a small change of the density could remove them. Ca has +0.32 e with them and about −0.08 without, so its charge is not settled.", "The atoms' regions have mean volumes, in Å³, of: Ba 46.8 and Ca 39.0. They leave out 14% of the cell, where the density is under 0.001 electrons per bohr³ or belongs to no atom.", "The remaining notes are on the crystal's structure and ground state.", "The crystal lies 7 meV per atom above another structure of this formula, one from Alexandria in space group P-62m.", "DFT often gives a metal weak moments that the real one lacks, so this one's may not be real."]}, "run_times": {"this_property": ["Our DFT code, r²SCAN single point with Bader charges, 2 runs (6 atoms, 375 k-points, spin-polarised): 4.5 to 11 min each on 16 vCPUs (Intel Xeon)."]}}